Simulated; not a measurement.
{"formula": "Ti", "space_group": "P6/mmm", "property": "core-level shift in X-ray photoemission", "of": {"line": "Ti 2p", "reference": "titanium, in space group 194"}, "method": {"name": "r²SCAN without spin–orbit coupling, with a core electron lifted to the Fermi level on one atom in a supercell of 36 atoms, and the valence electrons relaxed (ΔSCF). Our own script subtracts the reference crystal's result", "program": "VASP 6.6.1", "known_error": "In our tests on 43 lines of metals it missed the measured shifts by 0.3 eV on average, and Pd's and Pt's in intermetallics were about 0.6 too high."}, "notes": ["The sites of Ti are numbered as the structure lists them, and a value without a site is the mean over its atoms.", "A positive shift is a higher binding energy than the reference's. The initial-state part is from the level's depth in the ground state, and the screening part is positive where the hole is screened less well than in the reference. Satellites, vibrations and surfaces are left out.", "The level's depth is from the crystal's own cell, and the screening part from two runs of the supercell with the same settings, with the hole and without. There the hole's atom is a species of its own, and the others may have softer PAW files.", "The reference was calculated at its measured structure."], "values": {"binding_energy_from_the_fermi_level_eV": 453.65, "binding_energy_shift_eV": -0.15, "initial_state_part_eV": -0.19, "screening_part_eV": 0.04, "binding_energy_from_the_fermi_level_by_site_eV": {"Ti1": 453.93, "Ti2": 453.52}, "binding_energy_shift_by_site_eV": {"Ti1": 0.12, "Ti2": -0.28}, "initial_state_part_by_site_eV": {"Ti1": 0.09, "Ti2": -0.32}, "screening_part_by_site_eV": {"Ti1": 0.04, "Ti2": 0.04}, "counted_from": "the Fermi level", "reference_counted_from": "the Fermi level"}, "structure": {"cell": {"a": 4.568, "c": 2.825}, "sites": [["Ti", "1a", 0, 0, 0], ["Ti", "2d", "1/3", "2/3", 0.5]], "relaxed_in": "r²SCAN", "starting_structure": "a calculated one from the Materials Project"}, "ground_state": {"method": "r²SCAN", "program": "our DFT code", "energy_above_hull_meV_per_atom": 6, "magnetic_order": "none"}, "notes_on_the_results": {"notes": ["The remaining notes are on the crystal's structure and ground state.", "The crystal lies 6 meV per atom above another structure of this formula, one from the Materials Project in space group P6/mmm, which starts out like this one and relaxes to a lower minimum."]}, "run_times": {"this_property": ["VASP, r²SCAN ground state with its core levels, 2 runs: 37 s (2 atoms, 6,776 k-points) and 97 s (3 atoms, 5,175 k-points) on 16 vCPUs (AMD EPYC).", "VASP, r²SCAN ΔSCF core-level binding energy from a ground state and a core-hole run, 3 runs (36 atoms, 4×4×4 k-mesh): 8.3 to 16 min each on 16 vCPUs, summing to 38 min.", "Together these used 11 vCPU-hours.", "Its runs, timed or not, include those on its reference."]}}